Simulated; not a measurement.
{"formula": "Pa2PuO7", "space_group": "R-3m", "property": "band gap", "method": {"name": "HSE06, without phonons or spin–orbit coupling", "program": "dft", "known_error": "We have no test on such magnets, and in our tests on four magnetic dioxides of actinides HSE06 missed the measured gap by 0.3 eV on average."}, "notes": ["Whether the gap is direct is judged in the zone of the magnetic cell, which is twice as large as the crystal's primitive cell and folds its bands.", "HSE06 with spin–orbit coupling isn't set up here for magnets.", "Spin–orbit coupling, which is left out, splits a partly filled f shell, and may change this gap markedly.", "The remaining notes are on the crystal's structure and ground state.", "Few compounds of Pa have been made, so a missing competing phase is likelier than usual.", "A partly filled 5f shell has several states in r²SCAN, and a calculation can end in one that is up to 0.1 eV per atom above the lowest, with another gap and another ranking of the magnetic orders.", "r²SCAN puts the filled 5f levels of plutonium too high and the empty ones too low, so the real gap may be much wider than r²SCAN's, as it was by 1.5 to 2 eV in our tests of three dioxides.", "r²SCAN can choose the wrong magnetic order, or give one to a crystal that really has none."], "caution": "Some of these results are doubtful; see the notes after them.", "values": {"band_gap_eV": 2.91, "gap_type": "indirect", "least_direct_gap_eV": 3.13, "band_gap_with_spin_orbit_eV": null}, "structure": {"cell": {"a": 3.86, "c": 31.298}, "sites": [["Pa", "6c", 0, 0, 0.4333], ["Pu", "3a", 0, 0, 0], ["O", "3b", 0, 0, 0.5], ["O", "6c", 0, 0, 0.0731], ["O", "6c", 0, 0, 0.2212], ["O", "6c", 0, 0, 0.3583]], "relaxed_in": "r²SCAN", "starting_structure": "a calculated one from the Alexandria database"}, "ground_state": {"method": "r²SCAN", "program": "dft", "energy_above_hull_meV_per_atom": 3, "band_gap_eV": 1.14, "magnetic_order": "antiferromagnetic"}, "notes_on_the_results": {"notes": ["HSE06's state is the lower of two that were found with the d or f orbitals filled differently, by 70 meV per atom.", "The remaining notes are on the crystal's structure and ground state.", "The ground state's moments on plutonium are the spins alone, without the orbital moments that spin–orbit coupling brings. The real moments on plutonium, and their order, may be quite different, or they may vanish.", "A distortion to a lower symmetry strains the crystal by up to 0.4% and shifts atoms by up to 0.02 Å, which is averaged out in the structure that is given."]}, "run_times": {"this_property": ["HSE06 single point with band energies, 2 runs (20 atoms, 30 k-points, bands at 7 k-points, spin-polarised): 11 to 32 min each on 16 vCPUs (Intel Xeon).", "PBEsol+U single point, 2 runs (20 atoms, 12 k-points, spin-polarised): 36 s to 2.7 min each on 4 vCPUs (Intel Xeon).", "PBEsol+U search for the lowest filling of the orbitals (20 atoms, 12 k-points, spin-polarised, light settings): 5.4 min on 4 vCPUs (Intel Xeon).", "Together these used 12 vCPU-hours."]}}